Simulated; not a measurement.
{"formula": "AlP", "crystal": "AlP", "space_group": "F-43m", "property": "how much a point defect lowers the lattice thermal conductivity", "of": {"defect": "Sb on P's site", "site": "4c (0.25, 0.25, 0.25)", "charge": 0, "unpaired_electrons": 0, "guest's_distance_from_that_site_in_r²SCAN_Å": 0.0, "masses_amu": {"Sb": 121.8, "P": 31.0}, "1e20_per_cm3_as_percent_of_the_atoms": 0.2}, "series": ["Defects on P's site in AlP, at a charge of 0, as scatterers of heat", "Sb on P's site in AlP, at each charge, as a scatterer of heat", "Sb on P's site in different crystals, at a charge of 0, as a scatterer of heat"], "method": {"programs": "VASP 6.6.1 for the forces, phono3py 4.13 for three-phonon scattering and the Boltzmann equation, FourPhonon 1.3 for four-phonon scattering, and our own scripts for the sum over the three lowest branches, isotope scattering (by Tamura's formula), relaxations, force constants and T-matrix", "steps": ["The defect's spin and starting structure were taken from a separate search of ours in VASP, among several structures. By that search's energies in r²SCAN, set against HSE06's band edges, this is its stable charge for Fermi levels from 0.33 to 2.28 eV above the valence-band top, in a gap of 2.28 eV.", "It was relaxed in r²SCAN in supercells of 64 and 216 sites, and from r²SCAN's structure in HSE06 and in PBEsol in 64, each at that method's own lattice constants. Since one k-point can distort a defect in the small supercell, r²SCAN relaxed it there with 4 symmetric ones, and the force that one alone then leaves was taken out of the other two methods' relaxations. Its distances and stretching constants are given for the large supercell in r²SCAN, and for the small one in the other two.", "In each of those, force constants were calculated for the guest and its first neighbours, and for any far-moved or spin-bearing atoms and their neighbours, by moves of ±0.02 Å, with symmetry used for equivalent atoms. In r²SCAN's small supercell that was done for the nearest 17 atoms, out to about the second neighbours, and every method takes the outer ones' part from there. HSE06 and PBEsol take the change from the small supercell to the large one from r²SCAN. Further out, to about 11 Å, the change in the force constants comes from the defect's strain and the pure crystal's third-order constants.", "Each phonon's rate of scattering is the T-matrix's, which holds to all orders for one defect in an endless crystal (after Mingo and others, 2010). It's averaged over the defect's orientations, multiplied by the concentration, and added to the phonon's other rates. A rate that is given for a frequency is a weighted mean over the phonons within about 12% of it, each scaled to it as the fourth power (or within about 20% and as the square, for the pure crystal's). So near a sharp resonance it can be far from the rate at that very frequency. Mass and bonds interfere, so their separate parts don't add up to the whole. A resonance here is a frequency at which one scattering channel's phase shift rises through an odd multiple of π/2, where that channel scatters as strongly as it can. It may be sharp or very broad, and is counted only if the shift goes on by at least 0.1π before it falls back. The shifts are found with the crystal's spectrum smoothed over about 0.2% of its highest frequency, so a resonance that needs a sharper feature of that spectrum, such as a flat band's edge, isn't counted. In 200 tests on coarser grids of frequencies and wavevectors, 96% gave the same result within 3%. In the others the lowest resonance moved by up to 60%, or was found on only one grid.", "The pure crystal was relaxed in each method, at 0 K and with no thermal expansion. HSE06's was relaxed in r²SCAN with the hybrid's change in the forces and stress added, as found in a supercell of 64 atoms.", "Its harmonic force constants come from moving each atom by ±0.02 Å, in r²SCAN in a supercell of 216 atoms. HSE06's and PBEsol's are those, plus the method's own difference from r²SCAN in 64 atoms. Each supercell has one k-point, away from Γ, and a cutoff of 420 eV. The dipoles' long-range part has VASP's Born charges in PBEsol, and the electronic permittivity in r²SCAN from our DFT code. It's multiplied by 1.00 in HSE06 and 0.90 in PBEsol, as fitted to their distant force constants.", "Its third- and fourth-order constants were fitted to the forces in small, randomly shaken supercells, in r²SCAN and in PBEsol. HSE06 has no fit of its own. It takes r²SCAN's, with the third order multiplied by 1.00, the ratio of the two methods' cubic forces in one shaken supercell.", "The conductivity is the lattice's alone, with three-phonon, four-phonon and natural isotope scattering, and is a mean over directions unless one is named. Relaxation times were summed over a mesh of 29,791 wavevectors, except in the three lowest branches, which our own script summed over 6,000 distinct ones that crowd towards Γ. There the three- and four-phonon rates are interpolated, with the three-phonon ones near Γ calculated on meshes two and four times as fine. For longer waves than were calculated, both are taken to fall as the square of the frequency. What the full solution of the Boltzmann equation adds to the relaxation times' result was taken from a mesh of 9,261 wavevectors, and the tunnelling between branches was added."], "known_error": "This method missed our pass mark against measurements at 300 K. For 11 impurities that give few free carriers, r²SCAN's added thermal resistivity is typically off by a factor of 1.6, either way, where the mark was 1.5. The worst three are off by 2.5 to 3, and the conductivity itself typically by 22%. Of 21 pairs of their samples that differ clearly, 15 are in the right order. A twelfth impurity gave no result. The change in the force constants is cut off beyond the nearest atoms, in every method alike. Against r²SCAN's own forces for a frozen sound wave, on ten dopants, that put the bonds' part of the scattering off by about 10% in the middle of the acoustic band, and by a typical factor of 1.5 (2.7 at worst) at the lowest frequencies tested, either way. Against published calculations of 12 defects, r²SCAN's added resistivity is within 40% for nine. For three shallow dopants it's about two to four times smaller than theirs, which we haven't explained."}, "results": {"r²SCAN": {"mean_conductivity_at_300_K_W_per_m_K": {"pure": 107, "1e17 per cm³": 107, "1e18 per cm³": 103, "1e19 per cm³": 84.9, "1e20 per cm³": 46.6, "1e21 per cm³": 16.4}, "defects_per_cm3_that_lower_it_by": {"a tenth": 3.1e+18, "half": 6.7e+19}, "with_1e20_defects_per_cm3": {"fall_at_300_K_percent": 57, "added_thermal_resistivity_at_300_K_m_K_per_kW": 12, "conductivity_at_300_K_with_part_of_the_scattering_W_per_m_K": {"the change of mass alone": 48.5, "the change of the bonds alone": 89.1}, "other_conductivities_W_per_m_K": {"at 200 K": {"pure": 195, "with_defects": 64.2}, "at 400 K": {"pure": 73.8, "with_defects": 37.2}, "at 600 K": {"pure": 44.3, "with_defects": 26.5}, "with boundaries that limit free paths to 20 nm, at 300 K": {"pure": 14.5, "with_defects": 11.0}, "with boundaries that limit free paths to 100 nm, at 300 K": {"pure": 37.5, "with_defects": 21.2}, "with boundaries that limit free paths to 1000 nm, at 300 K": {"pure": 76.3, "with_defects": 32.3}}, "below_which_half_of_the_heat_is_carried_by_relaxation_times_at_300_K": {"frequency_THz": {"pure": 3.4}, "free_path_nm": {"pure": 190}}, "mean_scattering_rates_of_phonons_at_300_K_per_ns": {"1 THz": {"by_the_defects": 0.51, "by_their_mass_alone": 0.45, "by_their_bonds_alone": 0.011, "in_the_pure_crystal": 2.7}, "1.5 THz": {"by_the_defects": 4.2, "by_their_mass_alone": 3.3, "by_their_bonds_alone": 0.07, "in_the_pure_crystal": 5.5}, "2 THz": {"by_the_defects": 35, "by_their_mass_alone": 19, "by_their_bonds_alone": 0.32, "in_the_pure_crystal": 6.9}, "3 THz": {"by_the_defects": 180, "by_their_mass_alone": 220, "by_their_bonds_alone": 4.0, "in_the_pure_crystal": 25}, "4 THz": {"by_the_defects": 84, "by_their_mass_alone": 76, "by_their_bonds_alone": 30, "in_the_pure_crystal": 40}, "6 THz": {"by_the_defects": 77, "by_their_mass_alone": 52, "by_their_bonds_alone": 29, "in_the_pure_crystal": 56}}}, "lowest_resonance": {"frequency_THz": 2.6}, "the_guest's_neighbours": [{"to": "4 Al", "distance_Å": 2.58, "stretching_constant_eV_per_Å2": 7.1}], "P's_neighbours_in_the_pure_crystal": [{"to": "4 Al", "distance_Å": 2.37, "stretching_constant_eV_per_Å2": 6.3}], "principal_stiffnesses_against_moving_that_atom_alone_eV_per_Å2": {"Sb": [12.3, 12.3, 12.3], "P in the pure crystal": [12.5, 12.5, 12.5]}}, "HSE06": {"mean_conductivity_at_300_K_W_per_m_K": {"pure": 107, "1e17 per cm³": 106, "1e18 per cm³": 102, "1e19 per cm³": 83.9, "1e20 per cm³": 46.8, "1e21 per cm³": 16.7}, "defects_per_cm3_that_lower_it_by": {"a tenth": 2.9e+18, "half": 6.8e+19}, "with_1e20_defects_per_cm3": {"fall_at_300_K_percent": 56, "added_thermal_resistivity_at_300_K_m_K_per_kW": 12, "conductivity_at_300_K_with_part_of_the_scattering_W_per_m_K": {"the change of mass alone": 48.5, "the change of the bonds alone": 90.1}, "other_conductivities_W_per_m_K": {"at 200 K": {"pure": 194, "with_defects": 64.7}, "at 400 K": {"pure": 73.2, "with_defects": 37.2}, "at 600 K": {"pure": 44.3, "with_defects": 26.5}, "with boundaries that limit free paths to 20 nm, at 300 K": {"pure": 14.3, "with_defects": 10.9}, "with boundaries that limit free paths to 100 nm, at 300 K": {"pure": 36.7, "with_defects": 21.1}, "with boundaries that limit free paths to 1000 nm, at 300 K": {"pure": 75.0, "with_defects": 32.2}}, "below_which_half_of_the_heat_is_carried_by_relaxation_times_at_300_K": {"frequency_THz": {"pure": 3.2}, "free_path_nm": {"pure": 220}}, "mean_scattering_rates_of_phonons_at_300_K_per_ns": {"1 THz": {"by_the_defects": 0.51, "by_their_mass_alone": 0.46, "by_their_bonds_alone": 0.011, "in_the_pure_crystal": 2.7}, "1.5 THz": {"by_the_defects": 4.3, "by_their_mass_alone": 3.4, "by_their_bonds_alone": 0.071, "in_the_pure_crystal": 5.5}, "2 THz": {"by_the_defects": 37, "by_their_mass_alone": 20, "by_their_bonds_alone": 0.32, "in_the_pure_crystal": 6.8}, "3 THz": {"by_the_defects": 160, "by_their_mass_alone": 210, "by_their_bonds_alone": 4.3, "in_the_pure_crystal": 24}, "4 THz": {"by_the_defects": 81, "by_their_mass_alone": 72, "by_their_bonds_alone": 30, "in_the_pure_crystal": 42}, "6 THz": {"by_the_defects": 74, "by_their_mass_alone": 50, "by_their_bonds_alone": 28, "in_the_pure_crystal": 55}}}, "lowest_resonance": {"frequency_THz": 2.6}, "the_guest's_neighbours": [{"to": "4 Al", "distance_Å": 2.56, "stretching_constant_eV_per_Å2": 7.4}], "P's_neighbours_in_the_pure_crystal": [{"to": "4 Al", "distance_Å": 2.37, "stretching_constant_eV_per_Å2": 6.5}], "principal_stiffnesses_against_moving_that_atom_alone_eV_per_Å2": {"Sb": [12.4, 12.4, 12.4], "P in the pure crystal": [12.7, 12.7, 12.7]}}, "PBEsol": {"mean_conductivity_at_300_K_W_per_m_K": {"pure": 84.3, "1e17 per cm³": 83.8, "1e18 per cm³": 80.1, "1e19 per cm³": 65.9, "1e20 per cm³": 39.7, "1e21 per cm³": 15.2}, "defects_per_cm3_that_lower_it_by": {"a tenth": 2.6e+18, "half": 8.3e+19}, "with_1e20_defects_per_cm3": {"fall_at_300_K_percent": 53, "added_thermal_resistivity_at_300_K_m_K_per_kW": 13, "conductivity_at_300_K_with_part_of_the_scattering_W_per_m_K": {"the change of mass alone": 41.2, "the change of the bonds alone": 72.6}, "other_conductivities_W_per_m_K": {"at 200 K": {"pure": 153, "with_defects": 56.4}, "at 400 K": {"pure": 57.6, "with_defects": 30.9}, "at 600 K": {"pure": 34.6, "with_defects": 21.5}, "with boundaries that limit free paths to 20 nm, at 300 K": {"pure": 12.0, "with_defects": 9.43}, "with boundaries that limit free paths to 100 nm, at 300 K": {"pure": 28.6, "with_defects": 17.6}, "with boundaries that limit free paths to 1000 nm, at 300 K": {"pure": 57.2, "with_defects": 26.8}}, "below_which_half_of_the_heat_is_carried_by_relaxation_times_at_300_K": {"frequency_THz": {"pure": 2.6}, "free_path_nm": {"pure": 310}}, "mean_scattering_rates_of_phonons_at_300_K_per_ns": {"1 THz": {"by_the_defects": 0.7, "by_their_mass_alone": 0.59, "by_their_bonds_alone": 0.018, "in_the_pure_crystal": 3.0}, "1.5 THz": {"by_the_defects": 7.1, "by_their_mass_alone": 4.8, "by_their_bonds_alone": 0.12, "in_the_pure_crystal": 6.0}, "2 THz": {"by_the_defects": 100, "by_their_mass_alone": 36, "by_their_bonds_alone": 0.61, "in_the_pure_crystal": 7.8}, "3 THz": {"by_the_defects": 83, "by_their_mass_alone": 120, "by_their_bonds_alone": 15, "in_the_pure_crystal": 37}, "4 THz": {"by_the_defects": 71, "by_their_mass_alone": 47, "by_their_bonds_alone": 50, "in_the_pure_crystal": 71}, "6 THz": {"by_the_defects": 59, "by_their_mass_alone": 39, "by_their_bonds_alone": 31, "in_the_pure_crystal": 87}}}, "lowest_resonance": {"frequency_THz": 2.3}, "the_guest's_neighbours": [{"to": "4 Al", "distance_Å": 2.57, "stretching_constant_eV_per_Å2": 7.0}], "P's_neighbours_in_the_pure_crystal": [{"to": "4 Al", "distance_Å": 2.37, "stretching_constant_eV_per_Å2": 6.3}], "principal_stiffnesses_against_moving_that_atom_alone_eV_per_Å2": {"Sb": [11.4, 11.4, 11.4], "P in the pure crystal": [11.8, 11.8, 11.8]}}}, "agreement": "At 300 K, 1e20 of these defects per cm³ lower the mean conductivity by 57% in r²SCAN, 56% in HSE06 and 53% in PBEsol. So the methods agree closely on the added resistivity, whose largest value is 1.11 times the smallest. Beside that of the P that it replaces, the guest's mean stiffness is 2% lower in r²SCAN, 2% lower in HSE06 and 4% lower in PBEsol. In every method the change of mass alone scatters more than that of the bonds. The lowest resonance is at 2.6 THz in r²SCAN, 2.6 THz in HSE06 and 2.3 THz in PBEsol.", "structure": {"host": {"cell_in_Å": {"r²SCAN": {"a": 5.473}, "HSE06": {"a": 5.47}, "PBEsol": {"a": 5.471}}, "sites_in_r²SCAN": [["Al", "4a", 0.0, 0.0, 0.0], ["P", "4c", 0.25, 0.25, 0.25]], "starting_structure": "a measured one from the Crystallography Open Database"}, "the_guest's_place_in_r²SCAN_as_fractions_of_the_cell": [0.25, 0.25, 0.25], "nearby_atoms_in_r²SCAN_in_Å_from_the_guest_with_x_along_a_and_y_in_the_plane_of_a_and_b": [["Sb", 0.0, 0.0, 0.0], ["Al", -1.49, -1.49, -1.49], ["Al", 1.49, 1.49, -1.49], ["Al", 1.49, -1.49, 1.49], ["Al", -1.49, 1.49, 1.49], ["P", 2.78, 2.78, 0.0], ["P", -2.78, -2.78, 0.0], ["P", -2.78, 0.0, -2.78], ["P", 0.0, 2.78, -2.78], ["P", 2.78, 0.0, 2.78], ["P", 0.0, -2.78, 2.78], ["P", 2.78, -2.78, 0.0], ["P", 0.0, -2.78, -2.78], ["P", 2.78, 0.0, -2.78], ["P", -2.78, 2.78, 0.0], ["P", -2.78, 0.0, 2.78], ["P", 0.0, 2.78, 2.78]]}, "notes": {"on all the methods": ["These values are for this defect alone, spread at random, with no clusters or precipitates. The higher concentrations may be far more than the crystal can dissolve.", "Spin–orbit coupling is left out.", "In r²SCAN, the added resistivity at 1e20 per cm³ changes by 0.15% without the finest mesh of wavevectors, by relaxation times, and by 1.9% if the second neighbours' own force constants come from the strain alone.", "The pure crystal's own force constants and scattering rates were calculated once beforehand, in 86 core-hours, which the runs below leave out."]}, "run_times": ["r²SCAN relaxation in VASP, 2 runs (64 to 216 atoms): 344 to 651 s each on 32 vCPUs (AMD EPYC).", "r²SCAN relaxation in VASP (64 atoms): 56 s on 16 vCPUs (AMD EPYC).", "r²SCAN force constants in VASP (64 atoms): 558 s on 16 vCPUs (AMD EPYC).", "the change in the force constants, and the supercell's stability, 4 runs: 1 to 2 s each on 4 vCPUs (AMD EPYC, Intel Xeon).", "r²SCAN force constants in VASP, 2 runs (216 atoms): 962 to 978 s each on 32 vCPUs (AMD EPYC, Intel Xeon).", "the T-matrix, and the Boltzmann equation in phono3py, 3 runs: 274 to 421 s each on 16 vCPUs (AMD EPYC, Intel Xeon).", "the scattering's phase shifts, for any resonances, 3 runs: 83 to 109 s each on 16 vCPUs (AMD EPYC).", "HSE06 relaxation in VASP (64 atoms): 226 s on 16 vCPUs (AMD EPYC).", "HSE06 force constants in VASP (64 atoms): 916 s on 16 vCPUs (AMD EPYC).", "PBEsol relaxation in VASP (64 atoms): 41 s on 16 vCPUs (AMD EPYC).", "PBEsol force constants in VASP (64 atoms): 141 s on 16 vCPUs (AMD EPYC)."]}